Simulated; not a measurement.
{"formula": "Sr2NiGa2", "space_group": "C2/m", "property": "Bader charges", "method": {"name": "r²SCAN, with Bader's analysis of the density", "program": "our DFT code", "known_error": "In our tests on over 100 crystals, our DFT code's and VASP's mean charges of an element differed by 0.01 e in the median, and by about 0.3 e at most, in perchlorates, where our DFT code's match a calculation with all the electrons."}, "notes": ["Sites are numbered by element in the order of the structure's list, and are given only where an element's atoms differ by 0.05 e or more.", "A Bader charge is not an oxidation state: in a salt it's usually smaller, and in an alloy it also counts how the atoms share the space.", "Our own script averages the atoms' charges, and gives any maximum of the density on a bond between two like atoms of a non-metal or metalloid to those atoms.", "Electrons between the atoms, as in an electride, count as an atom's unless the density has a maximum there."], "structure": {"cell": {"a": 11.778, "b": 4.286, "c": 11.214, "beta": 117.53}, "sites": [["Sr", "4i", 0.0097, 0, 0.1606], ["Sr", "4i", 0.1907, 0, 0.614], ["Ni", "4i", 0.2987, 0, 0.1599], ["Ga", "4i", 0.2954, 0, 0.9386], ["Ga", "4i", 0.496, 0, 0.6267]], "relaxed_in": "r²SCAN", "starting_structure": "a calculated one from the Alexandria database"}, "values": {"mean_charges_e": {"Sr": 1.28, "Ni": -0.87, "Ga": -0.85}, "charges_of_unlike_sites_e": {"Ga1": -0.48, "Ga2": -1.21}, "mean_basin_volumes_Å3": {"Sr": 21.6, "Ni": 21.8, "Ga": 30.3}}, "ground_state": {"method": "r²SCAN", "program": "our DFT code", "energy_above_hull_meV_per_atom": 75, "magnetic_order": "none"}, "run_times": {"this_property": ["Our DFT code, r²SCAN single point with Bader charges (10 atoms, 450 k-points): 22 s on 16 vCPUs (AMD EPYC)."]}}